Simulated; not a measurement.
{"formula": "Gd2RuB6", "space_group": "Pbam", "property": "surface energy and work function", "of": {"face": "(1 0 0)", "terminations": ["Gd (out of GdB), with B at 0.38 Å and GdB at 1.02 Å beneath it as cut", "B, with B (out of GdB) at 0.63 Å and B at 1.19 Å beneath it as cut"]}, "method": {"name": "r²SCAN on a slab", "program": "dft", "known_error": "In our r²SCAN tests on four faces of Fe and Ni, work functions were 0.25 to 1.0 eV too low, and Fe's mean surface energy matched measurement; other magnets' are untested."}, "notes": ["The slab was started in the crystal's magnetic order, and no other was tried at the face.", "The surface stress is rough: in our test on one face of a metal, it went from 0.8 to 1.9 N/m with the mesh and the thickness.", "The moments are sizes, for each element's outermost atoms, however deep those lie. Each is within a sphere whose radius is about 0.4 of its atom's shortest bond, so a change in that bond at the face changes the value by that alone.", "The cut isn't flat, but goes round some atoms.", "The cut breaks 46.8 Gd–B (2.63 to 2.82 Å), 9.4 Gd–Gd (3.49 to 3.81 Å), 9.4 Gd–Ru (2.88 to 3.08 Å) and 7.0 B–B (1.87 to 1.91 Å) bonds per nm², for the two new faces together.", "The slab's two sides differ, so its energy and stress are their means, and any pair of numbers is in the order of the terminations.", "The slab is bare and stoichiometric. A learned potential (PET-OMat, with Tb for Gd) chose its cut and starting positions, from which r²SCAN relaxed it, with its middle held. A reconstruction may have been missed, and no other thickness was tried.", "The remaining notes are on the crystal's structure and ground state.", "r²SCAN can choose the wrong magnetic order in a metal."], "caution": "The crystal's structure or ground state is in some doubt; see the notes after the results.", "values": {"mean_surface_energy_J_per_m2": 2.62, "work_function_eV": [2.98, 4.66], "mean_tensile_surface_stress_averaged_over_directions_N_per_m": 1.7, "outer_atoms_move_out_from_slab_middle_A": [{"Gd": 0.17}, {"B": -0.45}], "moment_within_spheres_of_topmost_atoms_μB": [{"Gd": 6.97}, {"Gd": 6.98}], "their_moment_within_spheres_in_the_crystal_μB": [{"Gd": 6.96}, {"Gd": 6.98}]}, "structure": {"cell": {"a": 9.217, "b": 11.56, "c": 3.696}, "sites": [["Gd", "4g", 0.0556, 0.1265, 0], ["Gd", "4g", 0.1755, 0.4133, 0], ["Ru", "4g", 0.1383, 0.6786, 0], ["B", "4h", 0.014, 0.287, 0.5], ["B", "4h", 0.0543, 0.5681, 0.5], ["B", "4h", 0.1152, 0.9681, 0.5], ["B", "4h", 0.1334, 0.8135, 0.5], ["B", "4h", 0.21, 0.232, 0.5], ["B", "4h", 0.2464, 0.5801, 0.5]], "relaxed_in": "r²SCAN", "starting_structure": "a calculated one from the Open Quantum Materials Database", "slab": {"atoms": 72, "thickness_A": 18.4, "surface_cell": {"a": 3.7, "b": 11.56, "gamma": 90.0}}}, "ground_state": {"method": "r²SCAN", "program": "dft", "energy_above_hull_meV_per_atom": 0, "magnetic_order": "ferromagnetic", "kind_of_order_is_decided_in_this_method": false}, "notes_on_the_results": {"notes": ["The remaining notes are on the crystal's structure and ground state.", "The magnetic order is undecided, since the lowest states are too close to rank with confidence."]}, "run_times": {"this_property": ["The learned potential PET-OMat, first guess at the structure, which DFT may not use (36 atoms): 9 s on 4 vCPUs (AMD EPYC).", "The learned potential PET-OMat, screening and relaxations of candidate slabs, 4 runs: from 46 s (at most 96 atoms, 1 face) to 7.7 min (at most 180 atoms, 13 faces) on 16 vCPUs (AMD EPYC), summing to 12 min.", "r²SCAN relaxation in a fixed cell, 3 runs (spin-polarised, cell with vacuum): from 3.3 min (36 atoms, 40 k-points, 7 steps) to 20 min (72 atoms, 40 k-points, 7 steps) on 16 vCPUs (Intel Xeon), summing to 39 min.", "r²SCAN single point, 6 runs (spin-polarised): from 3.6 min (36 atoms, 600 k-points) to 19 min (72 atoms, 75 k-points, cell with vacuum) on 16 vCPUs (Intel Xeon), summing to 55 min.", "Together these used 28 vCPU-hours.", "These runs were for 3 cuts of its faces together."]}}